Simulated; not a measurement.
{"formula": "Ta5Mo4Rh", "space_group": "P4/mmm", "property": "electric field gradients and quadrupole couplings", "method": {"name": "r²SCAN", "program": "dft", "known_error": "In our tests on 74 crystals, 83 quadrupole couplings of various elements lay typically 10% from the measured ones, and within 25% four times in five, though small ones can be far off."}, "notes": ["Spin–orbit coupling is left out, which can move the gradients at and beside Ta. In our tests it moved some heavy elements' by next to nothing, and Bi's in Bi₂Se₃ by over half."], "caution": "Some of these results are doubtful; see the notes after them.", "values": {"sites": null}, "structure": {"cell": {"a": 3.219, "c": 15.942}, "sites": [["Ta", "1a", 0, 0, 0], ["Ta", "2g", 0, 0, 0.2019], ["Ta", "2g", 0, 0, 0.3993], ["Mo", "2h", 0.5, 0.5, 0.1005], ["Mo", "2h", 0.5, 0.5, 0.3038], ["Rh", "1d", 0.5, 0.5, 0.5]], "relaxed_in": "r²SCAN", "starting_structure": "a calculated one from the Alexandria database"}, "ground_state": {"method": "r²SCAN", "program": "dft", "energy_above_hull_meV_per_atom": 31, "magnetic_order": "none"}, "notes_on_the_results": {"notes": ["The gradients are for atoms at rest. Vzz is the tensor's principal value of largest size, in 10²¹ V/m², and η its asymmetry. C_Q is the size of eQVzz/h, for ⁹⁵Mo, which has spin 5/2 and Q = −22 mb (Stone, IAEA, INDC(NDS)-0833, 2021). A site's number counts its element's sites in the structure's order. None is given as a value, since a gradient at Mo didn't settle.", "The gradient at Mo1 didn't settle, since its Vzz of about +0.05 changes by 0.08 on a coarser mesh of k-points.", "At Mo2, Vzz = +3.45 along c and η = 0, so ⁹⁵Mo has C_Q = 1.84 MHz and its highest NQR line at 0.551 MHz.", "By Löwdin's projections, Mo2's d orbitals hold 5.44 electrons, and dxy + dx²−y² − (dxz + dyz)/2 − dz² is 0.00, with z along the axis of Vzz. These counts move charge from anions to cations, so they compare only between sites with like neighbours, and to about 0.03 electron. A positive imbalance makes Vzz more positive, but uneven p orbitals, which aren't counted, often outweigh it.", "Vzz at other sites: Ta1 +0.02, Ta2 −2.10, Ta3 +5.04, Rh −9.72. Vzz at Ta1 is unsure, since it changes much with the k-points.", "At another element's site that isn't called unsure, a coarser mesh of k-points may change the gradient by up to a quarter, or by 0.04 × 10²¹ V/m² where it is small."]}, "run_times": {"this_property": ["r²SCAN single point with electric field gradients, 2 runs (10 atoms): 10 s (1,176 k-points) and 15 s (2,400 k-points) on 16 vCPUs (AMD EPYC).", "r²SCAN single point (10 atoms, 512 k-points): 20 s on 4 vCPUs (AMD EPYC).", "Together these used 8.0 vCPU-minutes."]}}